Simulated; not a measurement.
{"formula": "Sr4Sn4O11", "space_group": "P1", "property": "piezoelectric response", "method": {"name": "r²SCAN, from the Berry phases and stresses of strained cells, the Born charges and the vibrations at Γ, at 0 K", "program": "dft", "known_error": "In our tests of r²SCAN on three crystals like wurtzite, d₃₃ was 2 to 20% from the measured one, and a soft crystal's coefficients, or those whose electrons' and atoms' parts largely cancel, can be much further off."}, "notes": ["The coefficients are the independent ones of one domain, in Voigt's notation, with x along a and y in the plane of a and b. e is for a held strain, and d for a free crystal. Both change sign in the inverted crystal.", "The values leave out spin–orbit coupling.", "The remaining notes are on the crystal's structure and ground state.", "The gap of an oxide of Zn, Cd, In or tetravalent Sn in r²SCAN is often half the real one."], "values": {"largest_longitudinal_e_C_per_m2": 2.95, "largest_longitudinal_d_pC_per_N": 26.7, "largest_shear_d_pC_per_N": 38.2, "size_of_hydrostatic_d_pC_per_N": 21.8, "largest_longitudinal_g_mV_m_per_N": 80.0, "largest_thickness_coupling_k2_percent": 20.9, "largest_shear_thickness_coupling_k2_percent": 16.7, "largest_clamped_film_e31f_C_per_m2": 2.14, "largest_harvesting_figure_GPa": 18.4, "e_C_per_m2": {"e11": -1.2, "e12": -0.43, "e13": -0.91, "e14": -0.31, "e15": 0.25, "e16": 0.7, "e21": 1.73, "e22": 0.75, "e23": 1.01, "e24": 0.14, "e25": -0.33, "e26": -0.98, "e31": 0.29, "e32": -0.16, "e33": 0.55, "e34": 0.07, "e35": 0.06, "e36": -0.68}, "d_pC_per_N": {"d11": -8.0, "d12": 0.7, "d13": -5.1, "d14": -4.4, "d15": 4.5, "d16": 20.1, "d21": 11.8, "d22": 0.2, "d23": 5.1, "d24": 2.3, "d25": -5.6, "d26": -27.9, "d31": 2.7, "d32": -2.8, "d33": 5.4, "d34": 0.3, "d35": 1.3, "d36": -17.6}}, "structure": {"cell": {"a": 5.747, "b": 5.7, "c": 8.214, "alpha": 89.32, "beta": 90.28, "gamma": 88.17}, "sites": [["Sr", "1a", 0, 0, 0], ["Sr", "1a", 0.005, 0.0402, 0.4917], ["Sr", "1a", 0.5056, 0.5621, 0.4919], ["Sr", "1a", 0.5125, 0.5194, 0.0011], ["Sn", "1a", 0.0113, 0.5227, 0.246], ["Sn", "1a", -0.0056, 0.5351, 0.747], ["Sn", "1a", 0.491, 0.0545, 0.7406], ["Sn", "1a", 0.5094, 0.0286, 0.2449], ["O", "1a", 0.0768, 0.531, -0.0051], ["O", "1a", 0.2262, 0.8054, 0.2761], ["O", "1a", 0.2371, 0.7741, 0.7084], ["O", "1a", 0.2952, 0.3114, 0.2906], ["O", "1a", 0.4427, 0.0465, 0.0028], ["O", "1a", 0.5812, -0.0035, 0.4863], ["O", "1a", 0.7291, 0.7407, 0.2074], ["O", "1a", 0.7179, 0.758, 0.7822], ["O", "1a", 0.8205, 0.2385, 0.7722], ["O", "1a", 0.7966, 0.2431, 0.2139], ["O", "1a", 0.9478, 0.5096, 0.4964]], "relaxed_in": "r²SCAN", "starting_structure": "a calculated one from the Open Quantum Materials Database"}, "ground_state": {"method": "r²SCAN", "program": "dft", "energy_above_hull_meV_per_atom": 76, "magnetic_order": "none"}, "notes_on_the_results": {"notes": ["Elastic constants, with the atoms free and no field: C₁₁ = 174, C₁₂ = 56.9, C₁₃ = 65.0, C₂₂ = 189, C₂₃ = 69.4, C₃₃ = 196, C₄₄ = 77.9, C₅₅ = 69.8 and C₆₆ = 49.0 GPa, among others.", "The longitudinal e is largest in size along (x, y, z) = (−0.74, 0.61, 0.29), at +2.95 C/m². Of that, +0.27 comes from the electrons with the atoms held, and +2.68 from the atoms' shifts.", "A plate's most nearly longitudinal thickness vibration has a coupling k² of up to 20.9%, with the plate's normal along (x, y, z) = (−0.78, 0.59, 0.23). Along it, the static permittivity with the cell held is 27.8, and the stiffness against stretching is 132 GPa. A shear thickness vibration's k² is up to 16.7%, with the normal along (x, y, z) = (−0.25, 0.92, 0.31). Its motion is along (x, y, z) = (0.98, 0.20, −0.03), with an e of 1.55 C/m² in size and a stiffness at zero field of 47.7 GPa. The static permittivity along that normal is 28.6.", "In a film that its substrate holds in the plane, the transverse coefficient e₃₁,f, which is the charge on its faces for a stretch in the plane, is up to 2.14 C/m² in size, with the film's normal along (x, y, z) = (0.05, 0.86, 0.52). With that normal, e₃₁,f is +2.14 C/m² for a stretch along (x, y, z) = (0.90, −0.26, 0.35), against +0.66 for one across that. Of the +2.14, 0.00 comes from the electrons with the atoms held, and +2.14 from the atoms' shifts, to which the vibration at 70 cm⁻¹ (43% Sr, 39% O and 18% Sn, by kinetic energy) gives +1.23. The harvesting figure e₃₁,f²/ε is up to 18.4 GPa, with the normal along (x, y, z) = (0.14, 0.84, 0.52), where e₃₁,f is 2.11 C/m² in size and the film's relative permittivity is 27.2.", "In size, the largest longitudinal d is 26.7 pC/N, along (x, y, z) = (−0.75, 0.61, 0.26). The largest voltage coefficient g of a plate with electrodes on its faces, which is d over the free crystal's permittivity, both along its normal, is 80.0 mV m/N, along (x, y, z) = (−0.82, 0.54, 0.20). The largest shear coefficient of any cut is 38.2 pC/N in size, with the field along (x, y, z) = (−0.25, 0.93, 0.28), and the shear in a plane that contains the field. The hydrostatic coefficient, which is the polarisation that an equal pressure on all sides gives, is 21.8 pC/N in size."]}, "run_times": {"this_property": ["r²SCAN DFPT Γ-point phonons, permittivity and Born charges with their ground state (19 atoms, 60 k-points, 210-point k-mesh for the density and further k-points of its own for the field's response): 7.8 min on 16 vCPUs (Intel Xeon).", "r²SCAN single point with Berry-phase polarisation, 13 runs (19 atoms, 144 k-points): 14 to 37 s each on 16 vCPUs, summing to 4.9 min.", "Together these used 3.4 vCPU-hours."]}}